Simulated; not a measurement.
{"formula": "Ba4Sr2Ca3", "space_group": "C2/m", "property": "magnetic ground state among collinear orders", "method": {"name": "r²SCAN", "program": "dft", "known_error": "On metals with no moment on V to Ni or in an f shell in our tests, it told rightly whether a magnet has a net moment or is an antiferromagnet in 4 of 7, gave moments to 7 of 18 that have no magnetic order, and made weak magnets' moments several times too large. Its competing phases and elements may have used any of our builds. Put on one zero, their energies agreed within 0.13 meV per atom in nine of ten, but about one magnetic run in fifty ended in another state."}, "notes": ["The moments are spins alone, and a site's is that within a sphere whose radius is about 0.4 of its atom's shortest bond.", "A label such as Ca1 counts that element's sites, in the structure's order."], "caution": "Some of these results are doubtful; see the notes after them.", "structure": {"cell": {"a": 20.891, "b": 4.67, "c": 10.857, "beta": 107.84}, "sites": [["Ba", "4i", 0.2146, 0, 0.3247], ["Ba", "4i", 0.4596, 0, 0.6693], ["Sr", "4i", 0.3395, 0, 0.0192], ["Ca", "2a", 0, 0, 0], ["Ca", "4i", 0.1234, 0, 0.6639]], "relaxed_in": "r²SCAN", "starting_structure": "a calculated one from the Alexandria database"}, "values": {"magnetic_order": "ferromagnetic", "kind_of_order_is_decided_in_this_method": false, "net_moment_μB_per_formula_unit": 0.15, "magnetisation_T": 0.003, "site_moments_μB": {"Ca1": -0.05}, "spin_polarisation_at_fermi_level_percent": -44, "list_of_orders": [{"order": "parallel spins", "energy_meV_per_magnetic_atom": 0}, {"order": "parallel spins on Ca1 with Ba1 opposed (0.2 μB on Ca)", "energy_meV_per_magnetic_atom": 181}]}, "ground_state": {"method": "r²SCAN", "program": "dft", "energy_above_hull_meV_per_atom": 13}, "notes_on_the_results": {"notes": ["By their coarse meshes of k-points, the list's energies can be several meV off.", "The polarisation is averaged over about 0.1 eV, and is negative since it favours the minority spin.", "The magnetic order is undecided, since a rougher run with opposed spins, which are slight within the atomic spheres, ended near or below parallel spins and wasn't followed up. The values are for the lowest of the other states. DFT often gives a metal weak moments that the real one lacks, so this one's may not be real.", "No state is clearly lower than this one, of those found from 13 collinear starts. The list's distances and energies, per magnetic atom, are from rougher runs with fewer k-points, on one structure close to the final one. With the two compared states relaxed and with the full k-points, the best other state, which has no moments, lies 347 meV per magnetic atom higher. One rougher run, whose opposed spins are slight within the atomic spheres, ended level with parallel spins, and isn't counted among the other states. So parallel spins may lead by less or not at all. The atoms that count as magnetic here are 1/3 of the Ca."]}}